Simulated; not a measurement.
{"formula": "RuZn7", "space_group": "Fm-3m", "property": "relaxed structure and formation energy", "method": {"name": "r²SCAN", "program": "dft", "known_error": "On alloys and other crystals with few anions or none in our tests, it missed measured formation enthalpies by 0.05 eV per atom and volumes by 1.5% on average. Its competing phases and elements may have used any of our builds. Put on one zero, their energies agreed within 0.13 meV per atom in nine of ten, but about one magnetic run in fifty ended in another state."}, "notes": ["A learned potential took the relaxation's first steps, and DFT finished it. No distortion of lower symmetry was looked for, except any that an order of spins or orbitals brings, so the crystal may be unstable against one.", "The hull is built from a list of measured and predicted phases of these elements, in the same method. Most of those were relaxed by a learned potential and then loosely by DFT, which in a few left the potential's cell as it was.", "In our tests the cohesive energies of 22 transition metals missed by 0.4 eV per atom on average, and a compound carries its elements' errors in proportion.", "The states at the Fermi level are averaged over about 0.1 eV.", "A label such as Zn1 counts that element's sites, in the structure's order.", "The formation energy is relative to hcp Ru and hcp Zn.", "Our list of phases has no other structure of this formula, so none was compared."], "caution": "Some of these results are doubtful; see the notes after them.", "values": {"formation_energy_eV_per_atom": -0.088, "energy_above_hull_meV_per_atom": 57, "cohesive_energy_eV_per_atom": 2.16, "band_gap_eV": 0.0, "states_at_fermi_level_per_eV_per_atom": 0.45, "unenhanced_sommerfeld_coefficient_mJ_per_K2_per_mol_of_atoms": 1.07, "density_g_per_cm3": 8.45, "volume_Å3_per_atom": 13.73, "magnetic_order": "ferromagnetic", "kind_of_order_is_decided_in_this_method": false, "net_moment_μB_per_formula_unit": 0.37, "dimensions_of_bonding": 3, "is_polar": false, "nearest_neighbours_Å": {"Ru–Zn": 2.69, "Zn–Zn": 2.69}, "neighbours": {"Ru": "12 Zn at 2.69 Å [cuboctahedron]", "Zn1": "12 Zn at 2.69 Å [cuboctahedron]", "Zn2": "2 Ru at 2.69 Å and 10 Zn at 2.69 Å [cuboctahedron]"}, "lowest_mixture_of_other_formulas": [{"formula": "RuZn6", "space_group": "Fm-3m", "share_of_atoms": 0.75, "formation_energy_eV_per_atom": -0.162, "structure_is_from": "OQMD"}, {"formula": "RuZn13", "space_group": "C2/m", "share_of_atoms": 0.25, "formation_energy_eV_per_atom": -0.094, "structure_is_by_analogy": true}], "energy_above_that_mixture_meV_per_atom": 57}, "structure": {"cell": {"a": 7.603}, "sites": [["Ru", "4a", 0, 0, 0], ["Zn", "4b", 0.5, 0.5, 0.5], ["Zn", "24d", 0, 0.25, 0.25]], "relaxed_in": "r²SCAN", "before_relaxation": {"source": "a calculated one from the Alexandria database", "space_group": "Fm-3m", "cell": {"a": 7.714}, "sites": [["Ru", "4a", 0, 0, 0], ["Zn", "4b", 0.5, 0.5, 0.5], ["Zn", "24d", 0, 0.25, 0.25]]}}, "notes_on_the_results": {"notes": ["The relaxed crystal is itself among the listed phases, one built by analogy with a form of TcZn₇.", "The magnetic order is undecided, since the lowest states are too close to rank with confidence. DFT often gives a metal weak moments that the real one lacks, so this one's may not be real."]}, "run_times": {"relaxation_and_ground_state": ["The learned potential PET-MAD, first guess at the structure, which DFT may not use (8 atoms): 11 s on 4 vCPUs (AMD EPYC).", "r²SCAN single point, 10 runs: from 5 s (8 atoms, 7×7×7 k-mesh, light settings) to 16 s (16 atoms, 216 k-points, spin-polarised, light settings) on 4 vCPUs (AMD EPYC), summing to 81 s.", "r²SCAN single point (16 atoms, 256 k-points, spin-polarised, light settings): 10 s on 16 vCPUs (AMD EPYC).", "r²SCAN relaxation (8 atoms, 7×7×7 k-mesh, spin-polarised, 4 steps): 10 s on 4 vCPUs (AMD EPYC).", "r²SCAN single point with band energies (8 atoms, 9×9×9 k-mesh, bands at 72 k-points, spin-polarised): 18 s on 4 vCPUs (AMD EPYC).", "Together these used 11 vCPU-minutes."]}}